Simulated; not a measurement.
{"material": "amorphous Al₀.₆La₀.₄O₁.₅ on monolayer MoS₂", "family": "amorphous insulators on monolayer channels", "design": {"channel": "MoS2", "host": "Al", "guest": "La", "share": 0.4, "nitrogen": 0}, "what": "one periodic stack of amorphous Al₀.₆La₀.₄O₁.₅ and monolayer MoS₂, with two interfaces", "formula": "Al29La19Mo12H8O76S24", "method": "A stack is periodic, with one perfect trigonal prismatic sheet of 12 formula units between the two faces of a film of the insulator. The film was melted and quenched alone by the learned potential PET-MAD, with every mass set to 25 u, and four hydrogens on each face, which extra anions balance (two H₂O in an oxide). Restraints kept it within 21 Å, the anions apart, and each hydrogen on an anion near its face. That potential, with D3's dispersion, laid the sheet on the film and set the stack's height. Then r²SCAN+rVV10 relaxed its atoms for up to about eight steps at Γ, and r²SCAN at one other k-point lined up the sheet and the film's middle by the potentials at their atoms. The insulator's edges are medians over 6 cells of the glass alone, which PET-MAD quenched and r²SCAN relaxed. They are from PBE0 with 1/ε∞ of exact exchange, in one snapshot of PET-MAD's zero-point and 300 K vibrations. The sheet is cut from the 2H crystal, as r²SCAN+rVV10 relaxes that. Its edges are the free sheet's in HSE06, each moved as spin–orbit coupling moves r²SCAN's. The code is our DFT code, but for the crystal, the spin–orbit shifts and the glass's ε∞, which are VASP's.", "check_against_measurements": {"summary": "This method failed its check, against 20 barriers for holes by photoemission on MoS₂ and WS₂ of one or more layers. A change of insulator was 1.31 eV off (root mean square), where 0.5 was allowed and predicting no change gives 1.28. The values were 1.0 eV off, and the worst, one each of TiO₂ and ZnO, 2.5 eV. Three changes of channel on silica were 0.95 eV off, against 0.57. Six conduction edges by internal photoemission were from 0.4 eV too low to 1.4 eV too high. These figures are from before hydrogen was tethered to the anions in the melt. The channel's gap, which the barrier for electrons subtracts, is unchecked, as are the density, the permittivity and the bonds.", "properties": {}}, "caveats": ["The barriers rest on the dipoles of the film's faces, which the potential and the assumed amount of hydrogen set, and the standard errors leave that out. The potential feels no long-range field, and nothing keeps a film unpolarised. So a stack's barriers are for the film's middle, between faces whose own can differ by 2 eV. An insulator that is grown on a sheet may meet it quite differently, and its screening of the sheet's gap isn't included.", "A stack has a gap if r²SCAN gives it over 0.3 eV at its one k-point. The others are averaged in, and the mean is unsound if they are the majority.", "By our own rule, a cell is partly crystallised if its cations' strongest Bragg peak is over half a perfect crystal's. Glassy ones have 0.15 to 0.4 of it, and some lie between.", "The hybrid's gaps of these glasses can miss those of real films by about 2 eV either way. Silica's is 9.9 eV against a measured 8.9 (Afanas'ev and Stesmans, 2000).", "The quick quench leaves defects in some films, such as molecules of water, or silicon with under four anions."], "against_photoemission": "This very pair wasn't compared. In the check's Al₂O₃ on monolayer MoS₂, the insulator's conduction edge over the channel's valence edge is 0.31 eV above one group's measured value, and the barrier for holes is 0.61 eV below one group's measured value. In the check's Al₂O₃ on multilayer MoS₂, the barrier for holes is within 0.1 eV of the median of 2 series of measurements (whose values span 0.0 eV). In the check's Al₀.₇₁Hf₀.₂₉O₁.₆₅ on multilayer MoS₂, the barrier for holes is 0.25 eV below one group's measured value. This design may miss by another amount.", "this_stack": {"electron_barrier_ev": 3.163, "hole_barrier_ev": 1.076, "r2scan_gap_at_one_k_point_ev": 1.696}, "mean_of_all_stacks": {"electron_barrier_ev": 3.231, "hole_barrier_ev": 1.006, "percent_with_a_gap": 100.0}, "partly_crystallised": false, "strongest_bragg_peak_of_the_cations": 0.314, "closest_pair_across_without_hydrogen": {"atoms": "S–O", "angstrom": 2.8}, "hydrogens_on_no_anion": 0, "oxygens_with_two_or_more_hydrogens": 1, "quench_ps": 14.4, "structure_from_learned_potential": {"lattice_angstrom": [[11.0, 0.0, 0.0], [-5.5, 9.526, 0.0], [0.0, 0.0, 25.545]], "sites_fractional": [["Mo", 0.1674, 0.6752, 0.0576], ["S", 0.8373, 0.3452, 0.9966], ["S", 0.836, 0.3459, 0.1185], ["Mo", 0.3364, 0.0127, 0.058], ["S", 0.0032, 0.6785, 0.9969], ["S", 0.002, 0.6767, 0.1188], ["Mo", 0.1692, 0.1786, 0.0584], ["S", 0.8362, 0.8439, 0.9973], ["S", 0.8359, 0.8451, 0.1191], ["Mo", 0.3373, 0.5109, 0.059], ["S", 0.0033, 0.1788, 0.9968], ["S", 0.0001, 0.1779, 0.118], ["Mo", 0.5056, 0.844, 0.0583], ["S", 0.1716, 0.5102, 0.9979], ["S", 0.1687, 0.5103, 0.1189], ["Mo", 0.5033, 0.3456, 0.0573], ["S", 0.1685, 0.0124, 0.998], ["S", 0.17, 0.0113, 0.1194], ["Mo", 0.6696, 0.6776, 0.0581], ["S", 0.3355, 0.3454, 0.9971], ["S", 0.3382, 0.3447, 0.1192], ["Mo", 0.8358, 0.0109, 0.0574], ["S", 0.5027, 0.6765, 0.9977], ["S", 0.5043, 0.678, 0.1198], ["Mo", 0.6702, 0.1787, 0.0576], ["S", 0.3381, 0.8437, 0.9984], ["S", 0.3342, 0.8424, 0.1171], ["Mo", 0.8364, 0.5115, 0.0574], ["S", 0.5026, 0.178, 0.9967], ["S", 0.5036, 0.1807, 0.1181], ["Mo", 0.0024, 0.8441, 0.0585], ["S", 0.67, 0.5121, 0.9968], ["S", 0.6704, 0.5113, 0.1184], ["Mo", 0.0023, 0.3447, 0.0579], ["S", 0.6699, 0.011, 0.9967], ["S", 0.6715, 0.0127, 0.1184], ["La", 0.2136, 0.0012, 0.812], ["O", 0.644, 0.3437, 0.6006], ["Al", 0.3063, 0.0983, 0.4986], ["O", 0.561, 0.863, 0.5316], ["O", 0.271, 0.1876, 0.7294], ["O", 0.7755, 0.373, 0.496], ["La", 0.5925, 0.3225, 0.8094], ["O", 0.9529, 0.2423, 0.8349], ["O", 0.1918, 0.9056, 0.7105], ["O", 0.6622, 0.9805, 0.7285], ["La", 0.1303, 0.7102, 0.5286], ["Al", 0.239, 0.5792, 0.6499], ["Al", 0.7391, 0.91, 0.5148], ["O", 0.7486, 0.3183, 0.3199], ["Al", 0.312, 0.3323, 0.7763], ["O", 0.4146, 0.8535, 0.7389], ["Al", 0.5989, 0.5833, 0.4852], ["Al", 0.6845, 0.1466, 0.3596], ["La", 0.5746, 0.0942, 0.6077], ["Al", 0.0224, 0.6148, 0.8444], ["O", 0.2821, 0.6698, 0.4677], ["Al", 0.4995, 0.5508, 0.703], ["Al", 0.3729, 0.9185, 0.3221], ["O", 0.6602, 0.8942, 0.2699], ["O", 0.209, 0.2312, 0.3272], ["O", 0.234, 0.0812, 0.4362], ["O", 0.9479, 0.3832, 0.7391], ["O", 0.4341, 0.0729, 0.796], ["Al", 0.8743, 0.3237, 0.8018], ["O", 0.0575, 0.6623, 0.3117], ["La", 0.8303, 0.4242, 0.6716], ["Al", 0.0719, 0.3371, 0.7204], ["Al", 0.5361, 0.8144, 0.7], ["Al", 0.0884, 0.7808, 0.6621], ["O", 0.6274, 0.4841, 0.4348], ["La", 0.8248, 0.7069, 0.3985], ["O", 0.0297, 0.4177, 0.3002], ["O", 0.0727, 0.0501, 0.6429], ["O", 0.5721, 0.4215, 0.2534], ["O", 0.7839, 0.5588, 0.3262], ["Al", 0.1567, 0.911, 0.4103], ["O", 0.9225, 0.5656, 0.5841], ["O", 0.7109, 0.4613, 0.739], ["La", 0.979, 0.1884, 0.5855], ["Al", 0.5816, 0.8278, 0.3327], ["O", 0.2335, 0.9082, 0.8979], ["Al", 0.6367, 0.3906, 0.3118], ["O", 0.1034, 0.3848, 0.5211], ["Al", 0.1903, 0.0353, 0.6017], ["Al", 0.4153, 0.2154, 0.6861], ["O", 0.6469, 0.7128, 0.3431], ["O", 0.8608, 0.179, 0.367], ["O", 0.3978, 0.7683, 0.3216], ["O", 0.9977, 0.9482, 0.764], ["O", 0.935, 0.8164, 0.2585], ["O", 0.4711, 0.2536, 0.4944], ["O", 0.6789, 0.5482, 0.5384], ["O", 0.9663, 0.7412, 0.8612], ["O", 0.299, 0.8875, 0.3876], ["Al", 0.234, 0.7789, 0.7373], ["Al", 0.0828, 0.0666, 0.7107], ["O", 0.3639, 0.1376, 0.6243], ["O", 0.1477, 0.2005, 0.2271], ["Al", 0.5482, 0.0484, 0.7513], ["O", 0.111, 0.5662, 0.8857], ["La", 0.8253, 0.0229, 0.7898], ["O", 0.7958, 0.1712, 0.243], ["La", 0.4819, 0.9282, 0.4551], ["O", 0.3962, 0.5786, 0.8624], ["O", 0.289, 0.6539, 0.5866], ["Al", 0.4746, 0.7455, 0.5846], ["Al", 0.0683, 0.8249, 0.2982], ["La", 0.3447, 0.1984, 0.2636], ["O", 0.1562, 0.6663, 0.6802], ["O", 0.4785, 0.2858, 0.344], ["O", 0.0489, 0.7794, 0.4553], ["O", 0.8216, 0.0882, 0.4989], ["O", 0.3185, 0.2462, 0.8319], ["O", 0.701, 0.183, 0.7918], ["O", 0.251, 0.9473, 0.2868], ["O", 0.6318, 0.5288, 0.8605], ["O", 0.5418, 0.1636, 0.6998], ["O", 0.63, 0.1893, 0.4199], ["O", 0.1266, 0.854, 0.5995], ["La", 0.835, 0.6929, 0.7676], ["La", 0.9884, 0.1679, 0.2988], ["O", 0.6165, 0.95, 0.3835], ["O", 0.4911, 0.0138, 0.2122], ["O", 0.334, 0.9594, 0.5151], ["O", 0.5311, 0.871, 0.6353], ["La", 0.1787, 0.4139, 0.8746], ["O", 0.8062, 0.2172, 0.6194], ["O", 0.1944, 0.4181, 0.4196], ["Al", 0.2534, 0.4975, 0.4833], ["O", 0.691, 0.7713, 0.8099], ["La", 0.774, 0.7273, 0.6142], ["O", 0.4821, 0.4917, 0.7706], ["O", 0.1972, 0.3928, 0.7703], ["O", 0.706, 0.7648, 0.4725], ["O", 0.8339, 0.9226, 0.5718], ["Al", 0.5431, 0.6129, 0.8295], ["O", 0.5475, 0.0605, 0.3096], ["O", 0.5323, 0.6252, 0.5949], ["O", 0.3886, 0.6226, 0.69], ["Al", 0.7665, 0.4532, 0.5528], ["O", 0.6509, 0.7201, 0.6985], ["O", 0.1215, 0.7218, 0.791], ["O", 0.9887, 0.1551, 0.7193], ["O", 0.0367, 0.8846, 0.3597], ["Al", 0.9109, 0.4882, 0.3296], ["O", 0.2102, 0.1352, 0.5452], ["La", 0.7113, 0.6829, 0.2569], ["La", 0.1972, 0.6123, 0.3751], ["O", 0.9115, 0.6926, 0.6798], ["O", 0.1247, 0.3981, 0.6551], ["La", 0.4436, 0.3774, 0.5769], ["O", 0.4143, 0.497, 0.4928], ["O", 0.8599, 0.4637, 0.8282], ["O", 0.9583, 0.4907, 0.3961], ["La", 0.338, 0.3123, 0.401], ["Al", 0.6274, 0.3254, 0.456], ["Al", 0.6242, 0.0273, 0.2519], ["La", 0.9215, 0.2927, 0.449], ["O", 0.4642, 0.3946, 0.6711], ["H", 0.1214, 0.1858, 0.1907], ["H", 0.0783, 0.4735, 0.2701], ["H", 0.8005, 0.2567, 0.2556], ["H", 0.4383, 0.94, 0.1878], ["H", 0.8915, 0.7142, 0.8863], ["H", 0.1421, 0.8318, 0.9073], ["H", 0.6374, 0.5333, 0.8982], ["H", 0.3013, 0.8944, 0.9179]]}, "structure_after_r2scan": {"lattice_angstrom": [[11.0, 0.0, 0.0], [-5.5, 9.526, 0.0], [0.0, 0.0, 25.545]], "sites_fractional": [["Mo", 0.1759, 0.6604, 0.0542], ["S", 0.8438, 0.328, 0.9927], ["S", 0.8432, 0.3281, 0.1154], ["Mo", 0.3437, 0.9944, 0.0547], ["S", 0.0109, 0.6623, 0.9932], ["S", 0.0098, 0.6603, 0.116], ["Mo", 0.1768, 0.1615, 0.055], ["S", 0.8436, 0.8262, 0.9932], ["S", 0.8432, 0.8283, 0.1157], ["Mo", 0.3444, 0.4942, 0.0556], ["S", 0.0115, 0.1618, 0.9927], ["S", 0.0074, 0.1602, 0.1148], ["Mo", 0.5109, 0.8272, 0.0553], ["S", 0.1786, 0.4944, 0.9944], ["S", 0.1757, 0.4937, 0.1159], ["Mo", 0.5103, 0.3275, 0.054], ["S", 0.1764, 0.9954, 0.9943], ["S", 0.1773, 0.9946, 0.1163], ["Mo", 0.677, 0.6607, 0.0547], ["S", 0.3427, 0.3282, 0.9935], ["S", 0.3448, 0.327, 0.1162], ["Mo", 0.8434, 0.994, 0.0535], ["S", 0.5101, 0.6604, 0.994], ["S", 0.5117, 0.6612, 0.1168], ["Mo", 0.677, 0.1613, 0.0542], ["S", 0.3452, 0.8269, 0.9944], ["S", 0.3413, 0.8255, 0.1151], ["Mo", 0.8442, 0.4947, 0.054], ["S", 0.5094, 0.1601, 0.9928], ["S", 0.5108, 0.162, 0.1153], ["Mo", 0.0102, 0.8275, 0.0551], ["S", 0.6772, 0.4948, 0.9931], ["S", 0.6773, 0.4936, 0.1155], ["Mo", 0.0094, 0.3274, 0.0543], ["S", 0.6756, 0.9933, 0.993], ["S", 0.6791, 0.9954, 0.1151], ["La", 0.2034, 0.0064, 0.8169], ["O", 0.6421, 0.3508, 0.6016], ["Al", 0.3065, 0.1049, 0.4995], ["O", 0.5533, 0.852, 0.5326], ["O", 0.2678, 0.1949, 0.7323], ["O", 0.7742, 0.3806, 0.4966], ["La", 0.5837, 0.3283, 0.8099], ["O", 0.9476, 0.2538, 0.8382], ["O", 0.1837, 0.9129, 0.7126], ["O", 0.6553, 0.9894, 0.7302], ["La", 0.1314, 0.7187, 0.5303], ["Al", 0.2321, 0.5861, 0.6528], ["Al", 0.733, 0.9115, 0.5143], ["O", 0.7487, 0.3203, 0.3178], ["Al", 0.3045, 0.3388, 0.7781], ["O", 0.4076, 0.8606, 0.741], ["Al", 0.5975, 0.5888, 0.4849], ["Al", 0.6827, 0.1506, 0.3577], ["La", 0.5693, 0.0977, 0.6115], ["Al", 0.0142, 0.6257, 0.8468], ["O", 0.274, 0.6696, 0.4707], ["Al", 0.4934, 0.5573, 0.7035], ["Al", 0.3772, 0.9212, 0.3235], ["O", 0.6691, 0.8997, 0.2728], ["O", 0.2115, 0.2441, 0.3272], ["O", 0.2316, 0.0872, 0.4373], ["O", 0.9378, 0.3854, 0.7421], ["O", 0.4246, 0.0774, 0.7993], ["Al", 0.8648, 0.3308, 0.8049], ["O", 0.0582, 0.6647, 0.3122], ["La", 0.8263, 0.432, 0.6725], ["Al", 0.0642, 0.3434, 0.7229], ["Al", 0.5301, 0.8208, 0.7026], ["Al", 0.082, 0.7882, 0.6637], ["O", 0.6264, 0.4895, 0.4348], ["La", 0.8342, 0.7073, 0.4011], ["O", 0.03, 0.4214, 0.2998], ["O", 0.0725, 0.0603, 0.6448], ["O", 0.5695, 0.4223, 0.2539], ["O", 0.784, 0.5611, 0.326], ["Al", 0.1614, 0.9195, 0.4098], ["O", 0.9203, 0.5729, 0.5852], ["O", 0.7055, 0.4674, 0.7406], ["La", 0.9778, 0.1977, 0.5896], ["Al", 0.5823, 0.8303, 0.3344], ["O", 0.26, 0.9, 0.8962], ["Al", 0.6366, 0.3925, 0.312], ["O", 0.0994, 0.3807, 0.5225], ["Al", 0.1887, 0.0433, 0.6033], ["Al", 0.4107, 0.2223, 0.6882], ["O", 0.6503, 0.7183, 0.3459], ["O", 0.8581, 0.1797, 0.3656], ["O", 0.3984, 0.7693, 0.3212], ["O", 0.9934, 0.9567, 0.7668], ["O", 0.9415, 0.8181, 0.2558], ["O", 0.471, 0.2594, 0.4934], ["O", 0.6763, 0.5554, 0.5392], ["O", 0.9681, 0.7605, 0.862], ["O", 0.3052, 0.898, 0.3883], ["Al", 0.227, 0.7869, 0.7393], ["Al", 0.0814, 0.0725, 0.713], ["O", 0.3617, 0.1424, 0.6268], ["O", 0.1381, 0.1765, 0.2255], ["Al", 0.54, 0.054, 0.7545], ["O", 0.1085, 0.5862, 0.8899], ["La", 0.8204, 0.0324, 0.7908], ["O", 0.7942, 0.1732, 0.2379], ["La", 0.4963, 0.947, 0.4585], ["O", 0.3945, 0.5959, 0.8643], ["O", 0.2829, 0.6569, 0.5894], ["Al", 0.4682, 0.7446, 0.5871], ["Al", 0.073, 0.828, 0.2968], ["La", 0.3424, 0.2023, 0.2678], ["O", 0.1488, 0.6735, 0.6824], ["O", 0.4803, 0.2894, 0.3457], ["O", 0.0535, 0.7848, 0.4539], ["O", 0.7841, 0.081, 0.4937], ["O", 0.3019, 0.2534, 0.8353], ["O", 0.6925, 0.1877, 0.796], ["O", 0.2578, 0.9456, 0.2841], ["O", 0.6264, 0.5379, 0.8586], ["O", 0.5371, 0.1723, 0.7036], ["O", 0.6346, 0.2004, 0.4181], ["O", 0.123, 0.862, 0.6013], ["La", 0.8241, 0.6999, 0.7683], ["La", 0.9888, 0.1751, 0.2983], ["O", 0.6083, 0.9573, 0.3819], ["O", 0.5033, 0.9805, 0.2008], ["O", 0.3363, 0.9677, 0.5169], ["O", 0.5267, 0.8738, 0.6369], ["La", 0.1748, 0.4299, 0.872], ["O", 0.8015, 0.2218, 0.6218], ["O", 0.1919, 0.4227, 0.4206], ["Al", 0.2486, 0.4984, 0.4848], ["O", 0.6839, 0.7827, 0.8114], ["La", 0.771, 0.7381, 0.6147], ["O", 0.4749, 0.4984, 0.7721], ["O", 0.192, 0.4029, 0.7721], ["O", 0.7085, 0.7692, 0.4722], ["O", 0.8363, 0.9357, 0.5701], ["Al", 0.5372, 0.6234, 0.8297], ["O", 0.547, 0.0637, 0.3048], ["O", 0.5254, 0.6247, 0.5999], ["O", 0.3816, 0.6291, 0.6929], ["Al", 0.7647, 0.4603, 0.5535], ["O", 0.6457, 0.7273, 0.7012], ["O", 0.1145, 0.7277, 0.7929], ["O", 0.9875, 0.1622, 0.7211], ["O", 0.0433, 0.8904, 0.3582], ["Al", 0.9113, 0.4896, 0.3289], ["O", 0.2132, 0.1436, 0.5467], ["La", 0.7151, 0.6877, 0.2608], ["La", 0.1945, 0.6212, 0.379], ["O", 0.9047, 0.7016, 0.6805], ["O", 0.1158, 0.405, 0.6577], ["La", 0.4431, 0.3824, 0.5778], ["O", 0.4127, 0.5025, 0.4933], ["O", 0.8536, 0.4721, 0.832], ["O", 0.9526, 0.4933, 0.3964], ["La", 0.3393, 0.3209, 0.4032], ["Al", 0.6279, 0.3321, 0.4555], ["Al", 0.6277, 0.0253, 0.25], ["La", 0.9149, 0.2931, 0.4492], ["O", 0.4574, 0.3996, 0.6728], ["H", 0.0932, 0.12, 0.1952], ["H", 0.0839, 0.4854, 0.2721], ["H", 0.7978, 0.2575, 0.2515], ["H", 0.4081, 0.9136, 0.2106], ["H", 0.911, 0.7563, 0.8911], ["H", 0.1808, 0.8116, 0.908], ["H", 0.6702, 0.5652, 0.8923], ["H", 0.3325, 0.8757, 0.8915]]}, "definitions": "The barrier for holes is the channel's valence edge less the insulator's, and that for electrons is the insulator's conduction edge less the channel's. By our own rule, the glass's valence edge passes over one filled level for every 20 anions, which in oxides usually puts it 0.2 to 0.7 eV under the highest, and with nitrogen can put it further. Its conduction edge passes over up to as many empty levels that are spread over fewer than ten atoms.", "run_times": ["r²SCAN and HSE06 on the channel in our DFT code, 2 runs (3 to 12 atoms): 8 to 30 s each on 16 vCPUs (AMD EPYC, Intel Xeon).", "melt, quench and vibrations of the glass with PET-MAD, 6 runs (105 atoms): 1,071 to 1,302 s each on 4 vCPUs (Intel Xeon).", "r²SCAN relaxation of the glass in our DFT code, 6 runs (105 atoms): 210 to 512 s each on 16 vCPUs (AMD EPYC, Intel Xeon).", "levels of the glass in our DFT code, once with HSE06 and twice with dielectric-dependent PBE0, 6 runs (105 atoms): 208 to 375 s each on 16 vCPUs (AMD EPYC).", "melt and quench of the film with PET-MAD, 16 runs (132 atoms): 715 to 2,757 s each on 4 vCPUs (AMD EPYC, Intel Xeon).", "relaxation of the sheet on the film with PET-MAD and D3, 16 runs (168 atoms): 293 to 1,116 s each on 4 vCPUs (AMD EPYC, Intel Xeon).", "r²SCAN+rVV10 relaxation of the stack in our DFT code, 16 runs (168 atoms): 71 to 252 s each on 16 vCPUs (AMD EPYC, Intel Xeon)."]}